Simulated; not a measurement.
{"formula": "Hf3Ni20B6", "space_group": "Fm-3m", "property": "optical response and colour of a metal", "method": {"name": "r²SCAN", "program": "dft", "known_error": "In our tests on 21 metals, its reflectance near 633 nm missed the measured one by 4 percentage points in the median, but by 19 to 28 in copper, TiN and AuAl₂, and in an earlier test by 38 in VN."}, "notes": ["The spectrum is that of independent particles, without local fields or spin–orbit coupling. The free electrons' damping isn't calculated, but taken as 0.1 eV. The transitions between bands are smeared by 0.1 eV, and their lifetimes, which would smooth peaks and dips, are left out.", "A reflectance is a flat surface's at normal incidence, and the colour is that of its mirror reflection in daylight. They and ε are means over polarisations. The film is free-standing and has that mean ε, and the sunlight is AM1.5G. The sphere is far smaller than the wavelength, and a value for a range is a mean over photon energy.", "The lowest plasmon is taken as the first energy at which ε₁ rises through zero with an ε₂ under 2, or under 5 if that zero is sharp. The strongest peak of energy loss can lie far higher. Over 8 eV ε₁ often grazes zero, so the plasmon can be many eV wide, and another zero could have counted. Its energy hasn't been tested against measurement."], "values": {"unscreened_plasma_energy_of_free_electrons_eV": 2.64, "lowest_plasmon_eV": 20.14, "interband_onset_eV": null, "reflectance_percent": {"450 nm": 47, "550 nm": 56, "633 nm": 58, "650 nm": 59}, "permittivity_at_633_nm": {"ε1": -2.8, "ε2": 22}, "interband_ε2": {"0.5 eV": 40, "0.75 eV": 58, "1 eV": 34, "1.25 eV": 28, "1.5 eV": 30, "2 eV": 21, "3 eV": 15, "5 eV": 9.1}, "plasmonic_quality_−ε1/ε2_at_633_nm": 0.13, "colour_CIELAB": {"L*": 79, "a*": -2, "b*": 7, "C*": 7}, "sunlight_absorbed_by_an_opaque_piece_percent": 43, "daylight_through_a_10_nm_film_percent": 22, "absorption_of_a_small_sphere_in_water_um2_per_um3": {"400 to 700 nm": 15, "700 to 1350 nm": 4.6}, "mean_interband_ε2_from_800_to_2500_nm": 40}, "structure": {"cell": {"a": 10.573}, "sites": [["Hf", "4a", 0, 0, 0], ["Hf", "8c", 0.25, 0.25, 0.25], ["Ni", "32f", 0.386, 0.386, 0.386], ["Ni", "48h", 0, 0.1724, 0.1724], ["B", "24e", 0.2671, 0, 0]], "relaxed_in": "r²SCAN", "starting_structure": "a calculated one from the Materials Project"}, "ground_state": {"method": "r²SCAN", "program": "dft", "energy_above_hull_meV_per_atom": 0, "magnetic_order": "none"}, "notes_on_the_results": {"notes": ["The DFT code found the electrons' ground state again for the spectrum, with its own PAW datasets, at the structure that an earlier build had relaxed. The spectrum's ε₁ includes, at each photon energy, the part from the empty bands above those that are summed, and from the atoms' cores where their datasets allow that.", "The mean ε₁ first rises through zero at 0.49 eV, but with an ε₂ of 44 that is too damped to count as a plasmon. The lowest zero that is sharp, or has little loss, is the plasmon at 20.14 eV.", "Up to 8 eV, the mean ε₂ of the transitions between bands has a local peak of 9.9 at 5.9 eV. It is already over 1 at 0.3 eV, the lowest energy that is looked at, so no onset is given. A clear window, in which it stays under 1 just above the plasmon, is looked for only where the plasmon lies under 5 eV.", "The absorption of a small sphere of it in water has no strong, clear peak between 0.5 and 5 eV, but rises to 55 μm² per μm³ by 5 eV. The sphere's plasmon needs ε₁ near −3.5 and a small ε₂."]}, "run_times": {"this_property": ["r²SCAN single point with independent-particle optics (29 atoms, 6×6×6 k-mesh, 215 empty bands, k·p interpolation between the k-points): 1.7 min on 16 vCPUs (Intel Xeon)."]}}